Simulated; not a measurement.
{"formula": "C5H12AlN", "space_group": "P2_1/c", "property": "band gap", "method": {"name": "HSE06, without phonons or spin–orbit coupling, but for the values that name the coupling", "program": "dft", "known_error": "In our tests on crystals of molecules or rare-gas atoms, HSE06's gap was 2 to 4.6 eV narrower than our G₀W₀'s and 3.8 narrower than one measured band gap, though 0.3 above one edge of absorption."}, "notes": ["Coordinates of k are in the reciprocal axes of the conventional cell."], "structure": {"cell": {"a": 8.655, "b": 5.939, "c": 12.66, "beta": 92.84}, "sites": [["N", "4e", 0.1024, 0.0231, 0.4206], ["H", "4e", 0.0611, 0.6979, 0.3586], ["H", "4e", 0.0935, 0.5936, 0.7624], ["H", "4e", 0.1576, 0.2065, 0.8201], ["H", "4e", 0.1714, 0.1441, 0.9571], ["H", "4e", 0.1537, 0.656, 0.5746], ["H", "4e", 0.2142, 0.0947, 0.6397], ["H", "4e", 0.3181, 0.6534, 0.2812], ["H", "4e", 0.338, 0.7093, 0.418], ["H", "4e", 0.3719, 0.0515, 0.2399], ["H", "4e", 0.4064, 0.1233, 0.4795], ["H", "4e", 0.4315, 0.1712, 0.8816], ["H", "4e", 0.4768, 0.0543, 0.6757], ["Al", "4e", 0.1182, 0.5803, 0.0668], ["C", "4e", 0.1319, 0.6551, 0.8414], ["C", "4e", 0.1954, 0.2274, 0.3983], ["C", "4e", 0.3022, 0.717, 0.841], ["C", "4e", 0.3677, 0.1755, 0.3993], ["C", "4e", 0.4004, -0.0102, 0.3202]], "relaxed_in": "r²SCAN+rVV10", "starting_structure": "a measured one from the Crystallography Open Database"}, "values": {"band_gap_eV": 6.32, "gap_type": "indirect", "valence_top_at": "Γ", "conduction_bottom_at": "zone-boundary point k = (0.5, 0, 0)", "least_direct_gap_eV": 6.42, "least_direct_gap_at": "Γ", "band_gap_with_spin_orbit_eV": 6.32}, "ground_state": {"method": "r²SCAN+rVV10", "program": "dft", "energy_above_hull_meV_per_atom": 210, "band_gap_eV": 5.38, "magnetic_order": "none"}, "notes_on_the_results": {"notes": ["Spin–orbit coupling doesn't change the gap in r²SCAN on this structure, and so is taken not to change HSE06's.", "The remaining notes are on the crystal's structure and ground state.", "Its volume ends 6% smaller than in the measured structure from which it began. The calculation leaves out thermal and zero-point expansion."]}, "run_times": {"this_property": ["HSE06 single point with band energies (76 atoms, 12 k-points, bands at 7 k-points): 23 s on 32 vCPUs (AMD EPYC).", "r²SCAN single point, 2 runs (76 atoms): 7 s (18 k-points) and 12 s (60 k-points) on 16 vCPUs (AMD EPYC).", "r²SCAN single point with band energies, 3 runs (76 atoms, 18 k-points): from 12 s (bands at 28 k-points) to 25 s (bands at 88 k-points) on 16 vCPUs (AMD EPYC), summing to 51 s.", "r²SCAN+SOC single point with band energies (76 atoms, 18 k-points, with a search for the band edges over many further k-points): 26 s on 16 vCPUs (AMD EPYC).", "Together these used 38 vCPU-minutes.", "Of these, the runs added for a study of the band edges with spin–orbit coupling (methods run: r²SCAN, r²SCAN+SOC) used 26 vCPU-minutes.", "A calculation may also rest on runs that weren't added for it."]}}